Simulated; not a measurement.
{"formula": "Ag4(SO4)Te", "space_group": "P2_13", "property": "lattice thermal conductivity", "of": {"temperature_K": 600}, "method": {"name": "the phonons' Boltzmann equation with three-phonon, four-phonon and isotope scattering, and wave-like tunnelling between branches, on forces from r²SCAN", "program": "The DFT code, phono3py 4.13 and FourPhonon 1.3, with our own scripts for the force constants", "known_error": "In our tests near 300 K, some in PBEsol, crystals that were too anharmonic for this method or had imaginary modes came out at 0.3 to 4 times the measured value."}, "notes": ["The crystal is taken as perfectly ordered, and any mixing of its elements on one kind of site, as in a solid solution, would usually lower the conductivity, and greatly if their masses differ widely.", "An element's sites are numbered in the order in which the structure lists them.", "Wavevectors q are in the reciprocal axes of the conventional cell.", "The values leave out spin–orbit coupling.", "The remaining notes are on the crystal's structure and ground state.", "r²SCAN puts Cu's and Ag's filled d levels too high, so such a compound's gap is typically 0.8 to 1.5 eV too narrow, and can close."], "caution": "Some of these results are doubtful; see the notes after them.", "structure": {"cell": {"a": 8.741}, "sites": [["Ag", "4a", -0.0093, -0.0093, -0.0093], ["Ag", "12b", 0.0256, 0.0976, 0.2919], ["Te", "4a", 0.6791, 0.6791, 0.6791], ["S", "4a", 0.3737, 0.3737, 0.3737], ["O", "4a", 0.2769, 0.2769, 0.2769], ["O", "12b", 0.0395, 0.5127, 0.7799]], "relaxed_in": "r²SCAN", "starting_structure": "a calculated one from the Materials Project"}, "values": {"conductivity_W_per_m_K": null}, "ground_state": {"method": "r²SCAN", "program": "dft", "energy_above_hull_meV_per_atom": 0, "magnetic_order": "none"}, "notes_on_the_results": {"notes": ["The conductivity isn't settled, since at 600 K the calculated widths of its phonons are on average 35.5% of their frequencies, counting none as over 100%, and we trust this perturbation theory only up to 8%. Without four-phonon scattering, whose calculated rates are unsure once they are so high, the mean width would be 12.7%. The fitted force constants give no imaginary phonon.", "The solution itself came to 0.49 W/(m K), as a mean over directions. That and the figures below may be far off, and count as no values. In our tests, crystals that were too anharmonic mostly came out at 0.4 to 0.9 times their measured conductivities, but CuI at 4 times. The force constants were fitted to the forces in 36 randomly displaced supercells, with Born charges found by perturbation theory with r²SCAN.", "The heat capacity is 2.29 MJ/(m³ K). In displacements as large as classical thermal motion's, the cubic forces are 23% of the harmonic ones. The strongest bonds set that figure, which says little of a loosely held atom. Over all the modes, most of which carry little heat, the phonons' widths are on average 35.5% of their frequencies, and would be 12.7% without four-phonon scattering. Four-phonon collisions make 42% of the scattering of those that carry the heat.", "Half of the heat is carried by phonons below 15 cm⁻¹, and nine tenths below 71, in a spectrum that reaches 1140 and whose widest gap runs from 610 to 955. Half is carried by free paths of over 2.4 nm, in modes that hold 0.23% of the heat capacity. Half is carried by phonons that are faster than 1.2 km/s, and half by those that live longer than 2.1 ps. These medians follow whichever modes still carry the heat, so more scattering can raise them.", "By frequency, in steps of 20 cm⁻¹ from zero, the shares of the heat are 58, 21, 8, 6, 2 and 1%, with 5% above 120. By branch, counted from the lowest at each wavevector, the first 6 carry 39, 31, 2, 1, 1 and 2%, and the other 114 together 25%.", "These are the 8 modes with the largest shares of the heat on this mesh of 125 wavevectors, each with its number of equivalent wavevectors, its frequency, speed and lifetime, and their joint share: branch 1 at q = (1/5, 0, 0), ×6, 11 cm⁻¹, 1.5 km/s, 8.4 ps, 22.8%; branch 2 at q = (1/5, 0, 0), ×6, 12 cm⁻¹, 1.4 km/s, 7.3 ps, 18.2%; branch 1 at q = (1/5, 1/5, 0), ×12, 15 cm⁻¹, 1.2 km/s, 2.5 ps, 7.8%; branch 2 at q = (1/5, 1/5, 0), ×12, 17 cm⁻¹, 1.2 km/s, 1.9 ps, 6.0%; branch 1 at q = (1/5, 1/5, 1/5), ×8, 18 cm⁻¹, 1.1 km/s, 2.3 ps, 3.2%; branch 2 at q = (2/5, 0, 0), ×6, 22 cm⁻¹, 1.3 km/s, 1.8 ps, 2.5%; branch 2 at q = (1/5, 1/5, 1/5), ×8, 20 cm⁻¹, 1.2 km/s, 1.1 ps, 1.9%; branch 1 at q = (2/5, 0, 0), ×6, 21 cm⁻¹, 1.3 km/s, 1.3 ps, 1.8%. The modes nearest Γ also stand for the longer waves that the mesh misses, so their shares, and those of the lowest frequencies, depend on the mesh. The four-phonon rates are sampled at random, so the lifetime and share of a mode that is scattered mostly that way can be far off.", "It would be 10% higher without four-phonon scattering, the same with one isotope of each element, and the same by relaxation times, which treat every collision as resisting the flow. Tunnelling between modes gives 91% of it, or 0.45 W/(m K), which is left out of the shares of the heat above. Our own correction for the longest sound waves, which phono3py's mesh samples poorly, gives 2% of the conductivity. In grains of 100 nm, whose walls scatter every phonon, it is 0.49 W/(m K), or 100% as much. Of the heat in those grains, tunnelling aside, half is carried below 16 cm⁻¹ and nine tenths below 72, and the lowest three branches carry 69%. Tunnelling isn't calculated again for the mean values without four-phonon scattering, with one isotope of each element and in grains, but is held at 0.45 W/(m K).", "By the fitted force constants, the lowest optical mode at Γ is 29 cm⁻¹, with 91% of its kinetic energy on Ag (69% on Ag2 and 21% on Ag1); and the lowest mode of the waves that double the cell, at X, is 26 cm⁻¹, moving the atoms mostly across the wavevector, with 68% of its kinetic energy on Ag (55% on Ag2 and 13% on Ag1) and 22% on Te. Under 40 cm⁻¹ the fit can be off by tens of cm⁻¹, and can hide a weak instability.", "At 600 K its phonons are strongly damped. Heat then also shifts their frequencies, which is left out, and can change the value by a third or more. The widths and the four-phonon share may be too high, and the conductivity too low, since the crystal has stiff bonds, with phonons up to 1140 cm⁻¹, and where such bonds swing, as in a molecular ion, this method can overstate four-phonon scattering.", "A separate calculation of its harmonic spectrum, by frozen waves, found no imaginary mode at its own wavevectors.", "The remaining notes are on the crystal's structure and ground state.", "The crystal's relaxation moved far from the starting structure."]}, "run_times": {"this_property": ["Drawing of randomly displaced supercells: 3 s on 4 vCPUs (Intel Xeon).", "r²SCAN single point, 40 runs: from 26 s (160 atoms, 2 k-points) to 2.2 min (200 atoms, 2×2×2 k-mesh) on 16 vCPUs (AMD EPYC), summing to 48 min.", "r²SCAN DFPT permittivity and Born charges with their ground state (40 atoms, 32 k-points, further k-points of its own for the field's response): 2.0 min on 16 vCPUs (AMD EPYC).", "phono3py and FourPhonon, phonon Boltzmann transport with three-phonon scattering and randomly sampled four-phonon processes, after a fit of force constants to given forces (40 atoms, 125 three-phonon q-points): 3.2 min on 16 vCPUs (AMD EPYC).", "Together these used 14 vCPU-hours."]}}